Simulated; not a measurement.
{"what": "The passage of one Sr atom through monolayer 1H-MoSe₂ with one Se vacancy in the upper face.", "series": ["Metals through monolayer 1H-MoSe₂ with one Se vacancy in the upper face (the metal changes)", "Sr through openings in monolayer 1H-MoSe₂ (the opening changes)", "Sr through sheets with one chalcogen vacancy in the upper face (the sheet changes)"], "method": "Plane-wave PAW DFT in our DFT code, with a smooth cutoff about 450 eV, Gaussian smearing of 0.01 eV, a dipole correction and a search for lower electronic states at each minimum and top. Structures, and every value that names no other method, are from r²SCAN+rVV10 on Γ alone, at its own lattice constant. The values of HSE06+rVV10, rev-vdW-DF2, RPBE are single points at those structures, and not their own minima or saddles. HSE06's rVV10 has our DFT code's own fitted damping. RPBE has no dispersion. Each value under energies includes the change that r²SCAN+rVV10 gave on a Γ-centred 3×3 k-mesh. The periodic cell is neutral, with one guest, and the sheet free-standing, with no substrate, metal film or field. Energies are static, with no zero-point or thermal terms, and with collinear spin and no spin–orbit coupling.", "search": "The learned potential PET-MAD-S 1.6 proposed the structures: it dropped the atom on up to ten spots of each face (or of one, where they're alike) and put it at 16 random places in the sheet, all within 2.5 Å of the defect's middle, and relaxed 12 ways through, of which 2 had their minima relaxed in DFT. The minima and tops given here were then relaxed in r²SCAN+rVV10, with every atom free and the cell fixed, the tops by a climbing elastic band. The atom was also dropped into the widest channel in r²SCAN+rVV10 itself. The path is the lowest over all those hops, which may be joined through copies by symmetry. Hops that looked far lower than the highest weren't climbed. No path was tried on which the atom stays behind in place of one of the sheet's, so a lower route may exist.", "lab_check": "The barriers are unchecked, as we found no measured one for a metal's passage through a known opening. Against related measurements, mostly on supported sheets or bulk crystals, r²SCAN+rVV10 missed two of our marks. Taking a top under the free atom's energy plus 0.3 eV as passable, it gave 4 of 5 reported outcomes (3 of them inferred with DFT's help), but not the only one that was blocked, Au at bilayer silica. For K on graphene it gave a binding 46% (0.46 eV) stronger, and a height just over 7% lower, than those on graphite, against marks of 25% and 7%. It met our marks on 6 bond lengths in graphene's holes (1.2% off on average; 4 are EXAFS fits of N-doped carbon powders) and on adatoms' sites and magnetism (5 of 6 right, but not Co's site).", "known_errors": "The search can miss a lower path or minimum. A second one, with other random starts and twice the effort, moved 5 of 58 random cases' barriers by over 0.1 eV: one down by 0.4 eV (53%), and four up by 8 to 14%. Another learned potential led DFT to a barrier over 0.1 eV lower in 2 of 27 (by 4 to 5%), and to such a deeper minimum in 1 of 28 (by 7% of its binding). Cells about twice as large moved 10 barriers by 0.05 eV on average (1.5% of their mean, but 45% of the smallest), and their binding energies by up to 7%, though the cases that depend most on the k-mesh weren't among them. In 4 cases VASP, on the same structures, differed by up to 0.02 eV in the barrier (at most 8%) and up to 0.13 eV in the binding energy (29% of that one).", "definitions": "A minimum counts if the guest has pulled none of the sheet's atoms from its place and lies within 3.3 Å of the defect's axis, or else only where no other was found. A landing is the lowest such one that an atom dropped from that side relaxed into, which can lie within the sheet, or at which the proposed paths stopped at over 2.2 Å from the middle on that side, if the way from there has the same top. A barrier is the path's top over that landing, so it leaves out the energy to get away again afterwards. The binding energy is the free atom's and the empty sheet's, less that of the deepest minimum that counts, which needn't lie on the path. A height is over the sheet's middle plane, as that lies about the atom. The solid metal is fcc Sr.", "empty_sheet": {"cell": "Mo27Se53", "unstrained_lattice_constant_A": 3.304, "faces_are_alike": false, "widest_straight_channel_radius_to_the_nuclei_A": 1.83, "cell_moment_muB": {"r²SCAN+rVV10": 0.0, "HSE06+rVV10": 0.0, "rev-vdW-DF2": 0.0, "RPBE": 0.0}, "highest_filled_and_lowest_empty_level_from_the_upper_vacuum_eV": {"r²SCAN+rVV10": [-5.6, -4.42], "HSE06+rVV10": [-5.84, -4.23]}, "about": "This is the lowest form that was found from starts near the plain cut. One whose atoms have hopped to other sites could be lower.", "largest_move_as_the_opening_relaxed_A": 0.16}, "free_atom_moment_muB": {"r²SCAN+rVV10": 0.0, "HSE06+rVV10": 0.0, "rev-vdW-DF2": 0.0, "RPBE": 0.0}, "outcome": "In r²SCAN+rVV10 the cell's moment is 2 μB at the upper landing and 0 at the top, so the barrier assumes that the spin changes freely on the way.", "energies": {"barrier_from_above_eV": {"r²SCAN+rVV10": 6.74, "HSE06+rVV10": 6.3, "rev-vdW-DF2": 6.5, "RPBE": 6.7}, "barrier_from_below_eV": {"r²SCAN+rVV10": 5.1, "HSE06+rVV10": 4.7, "rev-vdW-DF2": 4.86, "RPBE": 5.11}, "binding_energy_eV": {"r²SCAN+rVV10": 4.17, "HSE06+rVV10": 4.26, "rev-vdW-DF2": 3.38, "RPBE": 2.81}, "top_over_the_free_atom_eV": {"r²SCAN+rVV10": 2.57, "HSE06+rVV10": 2.05, "rev-vdW-DF2": 3.12, "RPBE": 3.89}, "deepest_minimum_over_the_solid_metal_eV": {"r²SCAN+rVV10": -2.19}, "top_over_the_solid_metal_eV": {"r²SCAN+rVV10": 4.55}, "deepest_minimum_over_an_adatom_on_the_perfect_sheet_eV": {"r²SCAN+rVV10": -2.71, "HSE06+rVV10": -2.95, "rev-vdW-DF2": -2.38, "RPBE": -2.4}, "top_over_an_adatom_on_the_perfect_sheet_eV": {"r²SCAN+rVV10": 4.03, "HSE06+rVV10": 3.35, "rev-vdW-DF2": 4.12, "RPBE": 4.3}}, "agreement": {"barrier_from_above": "The 4 functionals span 0.44 eV (7% of r²SCAN+rVV10's value), and agree on the sign.", "binding_energy": "The 4 functionals span 1.45 eV (35% of r²SCAN+rVV10's value), and agree on the sign.", "top_over_the_free_atom": "The 4 functionals span 1.84 eV (72% of r²SCAN+rVV10's value), and agree on the sign."}, "rates": {"about": "log₁₀ of the passages a second of an atom at the upper landing, by Arrhenius's law with an assumed, and not calculated, attempt frequency of 10¹³ per second. It leaves out getting away on the far side, and the atom's leaving by easier ways.", "at_100_C": {"r²SCAN+rVV10": -78.0, "HSE06+rVV10": -72.1, "rev-vdW-DF2": -74.8, "RPBE": -77.5, "spread_in_decades": 5.9}, "at_400_C": {"r²SCAN+rVV10": -37.5, "HSE06+rVV10": -34.2, "rev-vdW-DF2": -35.7, "RPBE": -37.2, "spread_in_decades": 3.3}}, "landing_from_above": {"height_A": 2.72, "nearest_neighbours_A": {"Mo": [3.31, 3.31, 3.31], "Se": [3.33, 3.33, 3.33, 3.34, 3.34, 3.34]}, "guest_hirshfeld_moment_muB": 0.13, "guest_bader_charge_e": 1.47, "largest_move_of_a_sheet_atom_A": 0.09, "cell_moment_muB": {"r²SCAN+rVV10": 2.0, "HSE06+rVV10": 2.0, "rev-vdW-DF2": 2.0, "RPBE": 2.0}, "highest_filled_and_lowest_empty_level_from_the_upper_vacuum_eV": {"r²SCAN+rVV10": [-4.51, -3.62], "HSE06+rVV10": [-4.92, -3.46]}}, "landing_from_below": {"height_A": -3.68, "nearest_neighbours_A": {"Se": [2.87, 2.88, 2.88], "Mo": [3.62]}, "guest_hirshfeld_moment_muB": 0.0, "guest_bader_charge_e": 1.53, "largest_move_of_a_sheet_atom_A": 0.13, "cell_moment_muB": {"r²SCAN+rVV10": 2.0, "HSE06+rVV10": 2.0, "rev-vdW-DF2": 2.0, "RPBE": 2.0}, "highest_filled_and_lowest_empty_level_from_the_upper_vacuum_eV": {"r²SCAN+rVV10": [-4.8, -4.05], "HSE06+rVV10": [-5.27, -4.11]}}, "top_of_the_path": {"height_A": -1.05, "nearest_neighbours_A": {"Se": [2.62, 2.88, 2.88], "Mo": [2.76, 3.04, 3.04, 3.67, 3.67]}, "guest_hirshfeld_moment_muB": 0.0, "guest_bader_charge_e": 1.25, "sheet_bonds_opened": ["Mo–Se from 2.49 to 5.37 Å"], "sheet_bonds_made": ["Mo–Se from 4.28 to 2.64 Å", "Mo–Se from 4.21 to 2.60 Å"], "largest_move_of_a_sheet_atom_A": 1.77, "cell_moment_muB": {"r²SCAN+rVV10": 0.0, "HSE06+rVV10": 0.0, "rev-vdW-DF2": 0.0, "RPBE": 0.0}, "highest_filled_and_lowest_empty_level_from_the_upper_vacuum_eV": {"r²SCAN+rVV10": [-5.14, -4.62], "HSE06+rVV10": [-5.46, -4.54]}, "energy_of_bending_the_sheet_alone_eV": 5.95}, "path": {"about": "From above to below, in r²SCAN+rVV10, without the finer mesh. Energies count from the landing from above, and the images' include the smearing's entropy.", "steps": [{"minimum_eV": 0.0, "height_A": 2.72, "nearest_neighbours_A": {"Mo": [3.31, 3.31, 3.31], "Se": [3.33, 3.33, 3.33, 3.34, 3.34, 3.34]}}, {"hop": "climbed", "top_eV": 6.71, "images_height_A": [2.72, 1.98, 1.69, 1.34, 0.24, -1.05, -2.43, -3.41, -3.68], "images_eV": [0.0, 1.9, 2.54, 4.16, 5.71, 6.71, 5.86, 3.83, 1.63], "images_cell_moment_muB": [2.0, 4.0, 2.0, 2.0, 0.0, 0.0, 2.0, 2.0, 2.0]}, {"minimum_eV": 1.63, "height_A": -3.68, "nearest_neighbours_A": {"Se": [2.87, 2.88, 2.88], "Mo": [3.62]}}], "crosses_this_far_from_the_axis_A": 1.0, "higher_paths_tops_eV": [7.57]}, "structures": {"about": "Cartesian positions in Å, from r²SCAN+rVV10, of the guest and of 24 of the sheet's atoms about its way.", "cell": [[14.866, 8.583, 0.0], [-14.866, 8.583, 0.0], [0.0, 0.0, 17.0]], "empty": ["Mo 3.26 -1.88 -0.04", "Mo 1.57 0.90 -0.10", "Se 3.19 0.00 1.62", "Se 3.29 0.02 -1.70", "Mo 4.93 0.95 0.00", "Mo -1.57 0.90 -0.10", "Se 0.00 0.00 -1.81", "Mo -3.29 3.79 0.00", "Se -1.60 2.76 1.62", "Se -1.66 2.84 -1.70", "Mo 0.00 3.77 -0.04", "Se 1.60 2.76 1.62", "Se 1.66 2.84 -1.70", "Mo 3.29 3.79 0.00", "Se 4.94 2.85 1.67", "Mo -3.26 -1.88 -0.04", "Se -1.59 -2.76 1.62", "Se -1.63 -2.86 -1.70", "Mo 1.64 -4.75 0.00", "Mo 0.00 -1.81 -0.10", "Se 1.59 -2.76 1.62", "Se 1.63 -2.86 -1.70", "Se -3.19 0.00 1.62", "Se -3.29 0.02 -1.70"], "landing_from_above": ["Sr 0.00 0.00 2.58", "Mo 3.29 -1.90 -0.04", "Mo 1.63 0.94 -0.15", "Se 3.20 -0.01 1.61", "Se 3.34 -0.01 -1.72", "Mo 4.93 0.95 0.00", "Mo -1.62 0.94 -0.15", "Se 0.00 0.00 -1.81", "Mo -3.29 3.80 0.00", "Se -1.59 2.77 1.62", "Se -1.66 2.90 -1.72", "Mo 0.00 3.80 -0.04", "Se 1.59 2.77 1.61", "Se 1.66 2.90 -1.72", "Mo 3.29 3.80 0.00", "Se 4.94 2.85 1.67", "Mo -3.29 -1.90 -0.04", "Se -1.60 -2.76 1.62", "Se -1.68 -2.88 -1.72", "Mo 1.64 -4.75 0.00", "Mo 0.00 -1.87 -0.15", "Se 1.60 -2.76 1.62", "Se 1.68 -2.88 -1.72", "Se -3.19 -0.01 1.61", "Se -3.34 -0.01 -1.72"], "landing_from_below": ["Sr 1.68 0.97 -3.81", "Mo 3.29 -1.94 -0.05", "Mo 1.63 0.94 -0.19", "Se 3.18 0.00 1.56", "Se 3.39 -0.05 -1.73", "Mo 4.95 0.96 -0.02", "Mo -1.64 0.97 -0.14", "Se -0.07 -0.04 -1.78", "Mo -3.30 3.81 -0.01", "Se -1.61 2.78 1.61", "Se -1.69 2.90 -1.73", "Mo -0.03 3.82 -0.05", "Se 1.59 2.75 1.56", "Se 1.65 2.96 -1.73", "Mo 3.31 3.81 -0.02", "Se 4.93 2.84 1.65", "Mo -3.29 -1.90 -0.03", "Se -1.58 -2.77 1.61", "Se -1.67 -2.90 -1.71", "Mo 1.65 -4.76 -0.01", "Mo 0.02 -1.91 -0.14", "Se 1.61 -2.78 1.61", "Se 1.67 -2.91 -1.73", "Se -3.19 0.01 1.61", "Se -3.35 0.00 -1.71"], "top_of_the_path": ["Sr 0.97 0.56 -1.26", "Mo 3.39 -1.94 -0.09", "Mo 3.10 1.79 -0.02", "Se 3.42 -0.06 1.62", "Se 3.74 -0.06 -1.75", "Mo 5.36 0.72 0.07", "Mo -1.96 0.65 -0.44", "Se -0.98 -0.57 -2.60", "Mo -3.23 3.70 -0.05", "Se -1.50 2.48 1.38", "Se -1.60 2.81 -1.81", "Mo 0.02 3.91 -0.09", "Se 1.66 3.00 1.62", "Se 1.82 3.27 -1.75", "Mo 3.30 4.29 0.07", "Se 4.86 2.80 1.67", "Mo -3.48 -2.01 -0.14", "Se -1.74 -2.79 1.51", "Se -2.00 -3.17 -1.88", "Mo 1.59 -4.65 -0.05", "Mo -0.41 -2.02 -0.44", "Se 1.40 -2.54 1.38", "Se 1.63 -2.79 -1.81", "Se -3.29 -0.12 1.51", "Se -3.75 -0.14 -1.88"]}, "run_times": ["relaxation with r²SCAN+rVV10 in our DFT code (3 atoms): 7 s on 8 vCPUs (AMD EPYC).", "starting structures, relaxed by the learned potential PET-MAD-S 1.6 (80 atoms): 46 s on 4 vCPUs (AMD EPYC).", "r²SCAN+rVV10 relaxations in our DFT code, with searches for lower electronic states, 20 runs (80 to 81 atoms): 147 to 2,493 s each on 16 vCPUs (AMD EPYC, AMD EPYC 9755).", "a search for resting places and paths, by the learned potential PET-MAD-S 1.6 (81 atoms): 1,332 s on 8 vCPUs (AMD EPYC).", "r²SCAN+rVV10 climbing elastic band in our DFT code, with a search for lower electronic states at its top, 3 runs (81 atoms): 2,966 to 3,664 s each on 16 vCPUs (AMD EPYC).", "single points in our DFT code, with searches for lower electronic states, by r²SCAN+rVV10, rev-vdW-DF2, RPBE, 5 runs (1 to 81 atoms): 79 to 4,122 s each on 16 vCPUs (AMD EPYC, AMD EPYC 9755, Intel Xeon).", "HSE06+rVV10 single point in our DFT code, started from r²SCAN+rVV10's, with searches for lower electronic states, 4 runs (80 to 81 atoms): 50 to 95 s each on one H100.", "single points in our DFT code, with searches for lower electronic states, by r²SCAN+rVV10 (80 atoms): 862 s on 16 vCPUs (Intel Xeon).", "HSE06+rVV10 single point in our DFT code, started from r²SCAN+rVV10's, with searches for lower electronic states (1 atoms): 13 s on one H200.", "r²SCAN+rVV10 relaxation of the solid metal in our DFT code (1 atoms): 110 s on 8 vCPUs (AMD EPYC)."]}